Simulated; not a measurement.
{"formula": "CsKZrS3", "space_group": "C2/c", "property": "point defect", "of": {"defect": "interstitial H"}, "method": {"name": "HSE06 supercell at one k-point, with the atoms held where r²SCAN+rVV10 left them after a search in PBEsol, and corrected for its size", "program": "VASP 6.6.1, with our DFT code for the band gap and the permittivities, and pydefect 0.10.1 for the correction", "known_error": "Hydrogen's levels were 0.09 eV from measured ones on average in eight semiconductors."}, "notes": ["Charges from +1 to −1 were calculated, in a supercell of 48 atoms whose images lie 11.3 Å apart. There, at one mean-value k-point, away from Γ, VASP relaxed twelve defect structures with PBEsol, and then, with r²SCAN+rVV10, the best at each charge that the defect held. A relaxation stops, often at its first step in the second functional, once it is predicted to gain under 4 meV more in the first or 8 meV in the second, and that gain is counted. One that runs out of steps may have up to 50 meV left. The size correction (after Kumagai and Oba) uses a static permittivity of 7.5 to 14.9 by axis.", "Only its likeliest places were calculated, so a lower one may have been missed. Only the nearest neighbours are listed, so longer bonds may be left out.", "The remaining notes are on the crystal's structure and ground state.", "The gap in r²SCAN+rVV10 is typically 20 to 30% too narrow, by our tests."], "caution": "Some of these results are doubtful; see the notes after them.", "structure": {"cell": {"a": 7.427, "b": 14.812, "c": 6.937, "beta": 102.75}, "sites": [["Cs", "4e", 0, 0.2561, 0.25], ["K", "4e", 0, 0.5879, 0.25], ["Zr", "4e", 0, 0.9522, 0.25], ["S", "4e", 0, 0.792, 0.25], ["S", "8f", 0.2179, 0.0408, 0.5029]], "relaxed_in": "r²SCAN+rVV10", "starting_structure": "a calculated one from the Alexandria database"}, "values": {"host_band_gap_eV": 3.0, "stable_charges": [1, -1], "transition_levels": [{"charges": "+1/-1", "above_valence_band_eV": 2.08, "below_conduction_band_eV": 0.92}]}, "ground_state": {"method": "r²SCAN+rVV10", "program": "our DFT code", "energy_above_hull_meV_per_atom": 22, "magnetic_order": "none"}, "notes_on_the_results": {"notes": ["VASP then ran HSE06 on four of the defect's structures and on the perfect cell, with the atoms held. Those are the states that were stable in r²SCAN or might become so, and the hybrid hasn't tested any other charge. The valence-band top is the perfect cell's highest level, moved by r²SCAN's step from its k-point to the true top, and the gap of 3.0 eV is HSE06's by our DFT code.", "As the Fermi level rises through the gap, the defect's charge goes from +1 to −1. (+1/−1) lies 2.08 eV above the valence-band top and 0.92 eV below the conduction-band bottom. It takes more than one electron at once (negative U), and there the charge 0 lies 0.31 eV higher.", "Counting from the valence-band top, the study from r²SCAN+rVV10's energies, in the same gap, has (+1/−1) at 1.94 eV.", "At a charge of +1, it has 1 S at 1.32 Å. At a charge of −1, it has 1 Zr at 1.95 Å and 1 K at 2.54 Å.", "HSE06 often makes so wide a gap too narrow, by a few tenths of an eV or, in the widest, by over 2 eV, so levels may lie further from one edge or both than is given, and one just inside the true gap may be missed."]}, "run_times": {"this_property": ["Our DFT code, r²SCAN single point, 2 runs (12 atoms): 10 s (24 k-points) and 27 s (120 k-points) on 4 vCPUs (Intel Xeon).", "Our DFT code, r²SCAN single point with band energies (12 atoms, 24 k-points, bands at 82 k-points): 7 s on 16 vCPUs (AMD EPYC).", "Our DFT code, r²SCAN single point with band energies, 2 runs (12 atoms): 17 s (60 k-points, bands at 4 k-points) and 24 s (24 k-points, bands at 40 k-points) on 4 vCPUs (Intel Xeon).", "Our DFT code, HSE06 single point with band energies (12 atoms, 24 k-points, bands at 2 k-points): 57 s on 16 vCPUs (AMD EPYC).", "Our DFT code, r²SCAN DFPT Γ-point phonons, permittivity and Born charges with their ground state (12 atoms, 45 k-points, further k-points of its own for the field's response): 44 s on 16 vCPUs (AMD EPYC).", "pydefect, finite-size charge corrections, 19 runs: 1 to 4 s each on 4 vCPUs (AMD EPYC), summing to 40 s.", "Its runs, timed or not, include those on the perfect crystal, and the semilocal search for the defect's structures."]}}